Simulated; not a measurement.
{"material": "amorphous SiO₂/largely crystalline HfO₂ with an oxide layer of 75% Pb and 25% Th", "family": "dipole layers between amorphous silica and largely crystalline hafnia", "design": {"dopant": "Pb", "codopant": "Th", "share": 25}, "added_cations_1e14_per_cm2": {"Pb": 5.44, "Th": 1.81}, "method": "Learned potentials made this structure. NEP89 quenched the two films, and PET-MAD relaxed them, and then, with every mass set to 25 u, melted the middle of the stack at 5000 K, held it at 3200 K for 4.5 ps, cooled it to 1400 K in 9 ps and then to 100 K, and relaxed it. r²SCAN at 500 eV (PAW, Γ point, dipole correction) then relaxed it for up to 12 steps, towards 0.12 eV/Å. Atoms tagged 0 stayed where the potentials put them, and those tagged 2 moved as one body. The undoped stacks' and crystalline oxides' values were calculated beforehand in the DFT code, with the same PAW files. A threshold shift is the vacuum step of a blank, which is the same stack with a layer of HfO₂, less this stack's.", "check_against_measurements": "This method missed its check: for six elements, differences between mean shifts were 0.32 V off, where 0.25 was allowed and predicting no change gives 0.44. That supports a large change's direction, and not its size. The other quantities are unchecked. No measured shift was compared for Pb. No measured shift was compared for Th.", "limits": "There is no silicon channel, gate metal or fixed charge, and the layer was put at the interface by hand. The potentials have no explicit long-range electrostatics. PET-MAD's energies favour large dipoles more than r²SCAN's do, so it probably exaggerates differences between layers. The slab's free faces can set its gap. The melt's height is fixed by an assumed volume for each oxide, which the added thickness mostly repeats.", "note": "This is one small glass. Its step scatters from glass to glass by 0.6 to 1.2 V, depending on the layer, so only the mean of many is a prediction. A state's shares are as the DFT code divides it among the atoms, and another division would give other shares.", "zero_of_the_shifts": "The blank only adds HfO₂ to HfO₂, which should shift nothing, yet its vacuum step lies 0.26 ± 0.05 V from that of the stack with no layer, for an unknown cause. So the zero of these shifts is unsure by about that much, and those from the blank were mostly more negative than the measured ones.", "threshold_shift_of_all_cells_V": {"mean": -0.705, "standard_error": 0.078, "cells": 128, "mean_from_the_stack_with_no_layer": -0.44}, "r2SCAN": {"vacuum_step_hafnia_less_silica_eV": -2.016, "slab_gap_eV": 3.328, "highest_filled_state_shares": {"O": 0.72, "Si": 0.02, "Hf": 0.01, "Pb": 0.23, "Th": 0.03}, "lowest_empty_state_shares": {"O": 0.4, "Si": 0.0, "Hf": 0.6, "Pb": 0.0, "Th": 0.0}, "threshold_shift_V": 0.11, "largest_force_left_eV_per_angstrom": 0.075, "dopants": {"Pb": {"effective_coordination_number": 2.9, "oxygen_bond_angstrom": 2.283, "share_of_its_oxygens_on_Si": 0.5, "share_of_its_oxygens_on_Hf": 0.31}, "Th": {"effective_coordination_number": 5.4, "oxygen_bond_angstrom": 2.331, "share_of_its_oxygens_on_Si": 0.4, "share_of_its_oxygens_on_Hf": 0.4}}, "Si_O_Si_bridges": 43, "oxygens_on_one_Si": 10, "O_O_bonds": 0}, "structure_from_the_learned_potentials": {"cell_angstrom": [10.5, 10.5, 30.0], "elements": "O O O O O Si O Si O O O O Si O Si O Si O Si O O O O Si O Si Si Si O Si O O O Si O Si Si O Si Si O O Si O O Si O Si O O O O O O O Si Si O O O O Si O O O O O O Si O O Si O Hf O O O O Hf Hf O O Hf O O Hf O O Hf O Hf O O O O O Hf O Hf O O O O O O O Hf O O O Hf Hf Hf O O Hf O Hf Hf O O O Hf Hf Hf O O O O O O Hf Hf Hf O O Hf O O O O O O Hf Pb O Pb Th Th O Pb O Pb O O O O O Pb O O Pb", "tags": "000101110101011001100000000101101110000000101101110011000101111110111101122221211211221121212222121122221221211221121212221111222112111211111212111111111111111111", "positions_angstrom": [[1.98, 3.914, 8.034], [7.871, 2.614, 8.152], [5.545, 5.747, 6.656], [5.741, 8.361, 10.639], [4.013, 0.08, 6.076], [1.62, 0.44, 12.395], [3.252, 5.452, 10.059], [1.332, 3.297, 13.061], [9.98, 6.447, 5.274], [8.477, 1.585, 12.976], [4.756, 4.007, 8.424], [6.766, 5.451, 15.547], [0.583, 4.335, 8.764], [7.485, 9.673, 9.324], [2.867, 8.312, 11.673], [0.914, 9.46, 9.014], [7.845, 2.907, 6.537], [2.16, 1.837, 13.081], [2.206, 10.264, 9.565], [8.814, 4.104, 6.016], [8.344, 1.584, 5.702], [6.611, 7.559, 8.333], [1.002, 4.284, 5.621], [5.262, 9.753, 6.692], [1.362, 9.98, 6.5], [8.335, 0.04, 6.224], [10.143, 5.045, 6.115], [9.042, 0.018, 13.119], [5.351, 8.254, 6.069], [5.573, 7.064, 11.597], [8.411, 9.72, 11.841], [2.798, 0.661, 8.328], [9.211, 6.652, 14.237], [7.769, 0.091, 10.608], [4.113, 7.44, 12.249], [9.176, 7.733, 5.913], [5.084, 4.227, 6.854], [10.095, 8.07, 7.21], [2.203, 3.553, 6.446], [0.196, 9.522, 7.565], [6.27, 3.27, 6.286], [4.989, 9.603, 8.279], [5.258, 5.521, 16.154], [9.394, 0.018, 7.479], [8.997, 1.025, 10.089], [4.634, 4.573, 9.979], [2.123, 1.965, 6.141], [1.993, 5.55, 11.045], [8.562, 9.835, 14.479], [5.666, 5.713, 10.647], [6.756, 10.362, 6.563], [8.835, 9.25, 5.295], [1.742, 7.105, 11.531], [5.991, 9.401, 15.513], [10.26, 2.956, 8.937], [2.582, 0.539, 6.729], [6.294, 7.138, 6.786], [3.099, 9.068, 10.243], [7.734, 7.048, 6.105], [8.459, 4.207, 13.197], [8.334, 3.342, 10.772], [8.946, 2.993, 12.269], [2.477, 9.553, 12.68], [2.153, 4.492, 12.269], [1.749, 0.716, 10.795], [10.331, 5.324, 7.717], [4.616, 3.292, 10.908], [0.698, 5.118, 10.166], [8.822, 2.486, 9.45], [5.334, 7.105, 16.812], [3.7, 4.014, 6.038], [6.132, 8.833, 9.169], [10.331, 5.346, 18.999], [1.826, 7.374, 23.198], [5.323, 0.691, 24.726], [0.075, 1.004, 22.899], [5.322, 3.498, 24.663], [1.764, 6.148, 16.976], [8.826, 2.124, 23.193], [5.556, 1.292, 19.263], [2.642, 8.65, 15.702], [1.823, 0.691, 24.721], [3.587, 3.542, 20.625], [7.097, 2.652, 19.003], [5.327, 8.751, 24.672], [5.326, 7.375, 23.202], [5.309, 7.607, 21.102], [3.566, 2.087, 19.213], [3.576, 10.04, 24.297], [2.061, 10.071, 20.611], [0.077, 10.042, 24.295], [7.295, 5.361, 19.03], [3.575, 1.006, 22.905], [8.826, 5.939, 24.723], [5.321, 5.938, 24.725], [7.079, 8.783, 22.72], [1.67, 1.138, 19.334], [0.075, 6.258, 22.903], [8.834, 1.43, 19.016], [5.15, 4.861, 20.399], [1.824, 5.938, 24.719], [3.575, 6.258, 22.903], [1.822, 3.498, 24.658], [7.075, 6.259, 22.91], [1.768, 2.403, 21.097], [3.569, 3.528, 22.708], [0.073, 4.787, 24.288], [8.853, 5.021, 20.992], [0.075, 8.778, 22.717], [2.076, 4.78, 20.107], [0.012, 3.9, 20.538], [3.571, 4.788, 24.289], [5.324, 2.124, 23.196], [8.861, 2.488, 20.98], [2.165, 10.449, 17.804], [7.077, 10.041, 24.301], [5.382, 2.371, 21.093], [1.824, 2.123, 23.189], [6.86, 8.948, 20.57], [1.828, 8.749, 24.667], [8.824, 3.5, 24.662], [0.07, 3.529, 22.704], [1.631, 6.344, 18.826], [5.452, 6.247, 18.899], [0.256, 8.939, 20.609], [5.338, 0.706, 17.414], [7.073, 3.532, 22.71], [7.075, 1.009, 22.912], [8.827, 8.75, 24.675], [0.915, 3.889, 14.474], [7.364, 0.212, 19.842], [7.073, 4.789, 24.294], [7.188, 3.951, 20.589], [3.538, 8.642, 20.634], [8.815, 8.038, 20.789], [8.83, 0.692, 24.722], [8.794, 6.713, 18.947], [0.148, 2.545, 18.975], [4.155, 5.311, 15.038], [10.266, 0.086, 19.635], [4.945, 9.938, 19.974], [3.584, 8.782, 22.715], [1.78, 7.528, 21.046], [8.826, 7.377, 23.203], [0.642, 9.208, 16.586], [6.681, 7.025, 12.771], [9.318, 4.651, 15.357], [4.252, 9.222, 16.926], [7.442, 7.676, 15.227], [4.966, 4.803, 17.598], [5.278, 1.987, 12.398], [0.053, 2.938, 12.108], [2.206, 6.233, 14.786], [6.848, 7.851, 18.963], [3.579, 7.442, 18.974], [6.44, 0.886, 10.981], [8.658, 0.912, 17.18], [0.278, 7.918, 18.875], [7.041, 0.998, 15.711], [0.157, 0.097, 12.977], [8.723, 7.206, 17.066], [8.725, 6.267, 12.107]]}, "structure_after_r2SCAN": {"cell_angstrom": [10.5, 10.5, 30.0], "elements": "O O O O O Si O Si O O O O Si O Si O Si O Si O O O O Si O Si Si Si O Si O O O Si O Si Si O Si Si O O Si O O Si O Si O O O O O O O Si Si O O O O Si O O O O O O Si O O Si O Hf O O O O Hf Hf O O Hf O O Hf O O Hf O Hf O O O O O Hf O Hf O O O O O O O Hf O O O Hf Hf Hf O O Hf O Hf Hf O O O Hf Hf Hf O O O O O O Hf Hf Hf O O Hf O O O O O O Hf Pb O Pb Th Th O Pb O Pb O O O O O Pb O O Pb", "tags": "000101110101011001100000000101101110000000101101110011000101111110111101122221211211221121212222121122221221211221121212221111222112111211111212111111111111111111", "positions_angstrom": [[1.98, 3.914, 8.034], [7.871, 2.614, 8.152], [5.545, 5.747, 6.656], [5.713, 8.36, 10.628], [4.013, 0.08, 6.076], [1.616, 0.482, 12.389], [3.237, 5.48, 10.046], [1.316, 3.346, 13.065], [9.98, 6.447, 5.274], [8.477, 1.638, 12.96], [4.756, 4.007, 8.424], [6.696, 5.587, 15.485], [0.583, 4.335, 8.764], [7.478, 9.671, 9.347], [2.847, 8.337, 11.667], [0.914, 9.46, 9.014], [7.845, 2.907, 6.537], [2.151, 1.88, 13.084], [2.196, 10.278, 9.565], [8.814, 4.104, 6.016], [8.344, 1.584, 5.702], [6.611, 7.559, 8.333], [1.002, 4.284, 5.621], [5.262, 9.753, 6.692], [1.362, 9.98, 6.5], [8.335, 0.04, 6.224], [10.143, 5.045, 6.115], [9.042, 0.079, 13.113], [5.351, 8.254, 6.069], [5.542, 7.069, 11.586], [8.41, 9.751, 11.858], [2.798, 0.661, 8.328], [9.174, 6.728, 14.2], [7.75, 0.108, 10.619], [4.087, 7.455, 12.244], [9.176, 7.733, 5.913], [5.084, 4.227, 6.854], [10.095, 8.07, 7.21], [2.203, 3.553, 6.446], [0.196, 9.522, 7.565], [6.27, 3.27, 6.286], [4.989, 9.603, 8.279], [5.183, 5.684, 16.076], [9.394, 0.018, 7.479], [8.976, 1.04, 10.096], [4.607, 4.581, 9.972], [2.123, 1.965, 6.141], [1.98, 5.578, 11.036], [8.554, 9.918, 14.483], [5.642, 5.708, 10.658], [6.756, 10.362, 6.563], [8.835, 9.25, 5.295], [1.717, 7.138, 11.508], [5.876, 9.567, 15.377], [10.26, 2.956, 8.937], [2.582, 0.539, 6.729], [6.294, 7.138, 6.786], [3.099, 9.093, 10.243], [7.734, 7.048, 6.105], [8.439, 4.263, 13.163], [8.327, 3.371, 10.754], [8.944, 3.047, 12.25], [2.462, 9.586, 12.67], [2.138, 4.544, 12.279], [1.73, 0.74, 10.788], [10.331, 5.324, 7.717], [4.561, 3.294, 10.891], [0.69, 5.126, 10.163], [8.819, 2.496, 9.45], [5.265, 7.282, 16.707], [3.7, 4.014, 6.038], [6.128, 8.834, 9.168], [10.253, 5.608, 18.941], [1.753, 7.646, 23.087], [5.25, 0.962, 24.614], [0.002, 1.276, 22.788], [5.249, 3.77, 24.552], [1.755, 6.133, 16.939], [8.754, 2.395, 23.082], [5.486, 1.519, 19.15], [2.477, 8.748, 15.703], [1.75, 0.963, 24.609], [3.519, 3.782, 20.513], [7.033, 2.881, 18.884], [5.254, 9.023, 24.56], [5.254, 7.647, 23.091], [5.241, 7.853, 20.995], [3.502, 2.327, 19.112], [3.504, 10.311, 24.186], [2.005, 10.306, 20.459], [0.004, 10.313, 24.184], [7.23, 5.608, 18.935], [3.502, 1.277, 22.794], [8.753, 6.21, 24.612], [5.248, 6.209, 24.614], [7.007, 9.055, 22.609], [1.604, 1.387, 19.204], [0.002, 6.529, 22.792], [8.763, 1.656, 18.916], [5.075, 5.105, 20.298], [1.751, 6.209, 24.607], [3.502, 6.53, 22.792], [1.749, 3.77, 24.547], [7.002, 6.53, 22.799], [1.694, 2.644, 20.986], [3.496, 3.799, 22.597], [-0.0, 5.059, 24.176], [8.769, 5.234, 20.907], [0.002, 9.05, 22.606], [2.005, 5.027, 20.038], [-0.065, 4.139, 20.429], [3.498, 5.06, 24.178], [5.251, 2.395, 23.085], [8.786, 2.72, 20.88], [2.1, 10.734, 17.663], [7.004, 10.313, 24.19], [5.314, 2.616, 20.985], [1.751, 2.394, 23.078], [6.792, 9.186, 20.451], [1.756, 9.021, 24.556], [8.751, 3.771, 24.55], [-0.003, 3.801, 22.593], [1.573, 6.554, 18.73], [5.391, 6.479, 18.785], [0.195, 9.177, 20.482], [5.282, 0.89, 17.317], [7.0, 3.804, 22.599], [7.003, 1.28, 22.8], [8.754, 9.022, 24.564], [0.862, 3.93, 14.471], [7.291, 0.461, 19.774], [7.001, 5.06, 24.183], [7.109, 4.183, 20.473], [3.473, 8.882, 20.521], [8.749, 8.28, 20.676], [8.757, 0.964, 24.611], [8.724, 6.969, 18.825], [0.063, 2.789, 18.856], [4.074, 5.466, 14.969], [10.207, 0.337, 19.554], [4.877, 10.171, 19.859], [3.511, 9.053, 22.604], [1.718, 7.782, 20.951], [8.754, 7.649, 23.092], [0.495, 9.524, 16.488], [6.664, 7.067, 12.747], [9.23, 4.735, 15.311], [4.148, 9.419, 16.812], [7.371, 7.801, 15.1], [4.895, 4.999, 17.538], [5.31, 2.069, 12.399], [0.05, 2.983, 12.096], [2.097, 6.346, 14.767], [6.778, 8.102, 18.84], [3.502, 7.689, 18.855], [6.418, 0.892, 10.999], [8.561, 1.012, 17.126], [0.242, 8.171, 18.742], [6.966, 1.117, 15.617], [0.157, 0.145, 12.992], [8.669, 7.427, 16.955], [8.741, 6.335, 12.069]]}, "run_times": ["melt and quench of 2 cells with the learned potential PET-MAD, 64 runs (162 atoms): 2,107 to 6,017 s each on 4 vCPUs (AMD EPYC, Intel Xeon).", "r²SCAN relaxation, 128 runs (162 atoms): 150 to 1,161 s each on 16 vCPUs (AMD EPYC, Intel Xeon).", "HSE06 single point, 4 runs (162 atoms): 513 to 1,019 s each on 16 vCPUs (AMD EPYC, Intel Xeon)."]}